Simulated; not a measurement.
{"formula": "BaRhZn3", "space_group": "Pm-3m", "property": "Bader charges", "method": {"name": "r²SCAN, with Bader's analysis of the density", "program": "our DFT code", "known_error": "In our tests on over 100 crystals, our DFT code's and VASP's mean charges of an element differed by 0.01 e in the median, and by about 0.3 e at most, in perchlorates, where our DFT code's match a calculation with all the electrons."}, "notes": ["A Bader charge is not an oxidation state: in a salt it's usually smaller, and in an alloy it also counts how the atoms share the space.", "Our own script averages the atoms' charges, and gives any maximum of the density on a bond between two like atoms of a non-metal or metalloid to those atoms.", "Electrons between the atoms, as in an electride, count as an atom's unless the density has a maximum there."], "structure": {"cell": {"a": 4.861}, "sites": [["Ba", "1a", 0, 0, 0], ["Rh", "1b", 0.5, 0.5, 0.5], ["Zn", "3c", 0, 0.5, 0.5]], "relaxed_in": "r²SCAN", "starting_structure": "a calculated one from the Open Quantum Materials Database"}, "values": {"mean_charges_e": {"Ba": 1.29, "Rh": -1.1, "Zn": -0.06}, "mean_basin_volumes_Å3": {"Ba": 27.8, "Rh": 23.4, "Zn": 21.2}}, "ground_state": {"method": "r²SCAN", "program": "our DFT code", "energy_above_hull_meV_per_atom": 15, "magnetic_order": "none"}, "notes_on_the_results": {"notes": ["The remaining notes are on the crystal's structure and ground state.", "The crystal lies 15 meV per atom above another structure of this formula, one from OQMD in space group Imma."]}, "run_times": {"this_property": ["Our DFT code, r²SCAN single point with Bader charges (5 atoms, 686 k-points): 10 s on 4 vCPUs (Intel Xeon)."]}}